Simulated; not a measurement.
{"material": "monolayer arsenene on Al(100)", "family": "contacts to monolayer semiconductors", "design": {"channel": "arsenene", "contact": "Al", "face": "(100)"}, "system": "monolayer arsenene on Al(100)", "channel": "arsenene", "contact": "Al", "contact_structure": "fcc", "contact_face": "(100)", "method": "One unstrained sheet on a slab of the contact, relaxed in r²SCAN+rVV10 by our DFT code, with 0.1 eV of Gaussian smearing, from a structure that the learned potential PET-MAD had chosen and relaxed. The free sheet's HSE06 band edges, with spin–orbit shifts from r²SCAN in VASP, are placed by the electrostatic potential at the sheet's innermost atoms. The values are the cells' weighted mean.", "check_against_measurements": {"summary": "Against published spectra of 18 monolayers on clean conductors (such as those of Bruix et al.), hole barriers were 0.20 eV off (root mean square, and 0.64 at worst), and the change from one channel to another 0.13 eV off, while three monolayer transistors' electron barriers (Xing et al. and Liu et al.) were 0.16 to 0.63 eV under the calculated ones. The change from one contact to another is much less sure: in those spectra it was 0.23 eV off, no better than predicting no change (0.20), and in devices, mostly of thicker flakes that were calculated as one sheet, it was 0.34 eV off against 0.42, a gain that rests on one laboratory's series, with only 5 of 14 large calculated changes measured at half their size or more. One more measured contact gave no result, as its relaxation didn't settle. A later comparison, with one spectrum each of MoSSe, WSSe, PtTe₂, phosphorene, arsenene and PbI₂ (such as that of Sakano et al.), was worse: their hole barriers were 0.38 eV off (0.73 for phosphorene), and a change of channel 0.41 eV, against 0.73 for predicting none. Beyond those, only the dichalcogenides of Mo and W, PtSe₂, InSe and GaSe were compared. The other properties, the metallic compounds and most of the other contacts weren't.", "properties": {"electron barrier": {"bar": "missed, with an error of 0.23 eV in a change of contact in spectra, against 0.20 for predicting no change, though it met the bar in devices and, over all the spectra, for a change of channel", "least_change_taken_as_resolved": "0.45 eV"}, "hole barrier": {"bar": "missed, with an error of 0.23 eV in a change of contact in spectra, against 0.20 for predicting no change, though it met the bar in devices and, over all the spectra, for a change of channel", "least_change_taken_as_resolved": "0.45 eV"}}, "failed": {"a barrier's change between two contacts, against spectra": "an error in a change of 0.23 eV, against a bar of 0.40 and 0.20 for predicting no change, though it beat that against devices"}}, "limits": "This is an ideal, clean and static contact to an undoped sheet, unlike a metal that is evaporated straight onto one. The free sheet's edges are moved rigidly, which leaves out the contact's screening of the gap and the mixing of their states. Barriers read from transistors can be far lower. Only pure Fe, Co and Ni have spin, and no charge density wave is looked for, though a contact's free top layer can relax into one. The sheet can shift one thin slab's work function by up to about 0.3 eV.", "definitions": "The electron barrier is the sheet's conduction edge less the Fermi level, and the hole barrier the Fermi level less its valence edge. The spacing is between the two facing planes of atoms. The work of separation parts the two without letting either relax.", "free_sheet": {"structure": "buckled honeycomb", "lattice_A": [3.559, 3.559], "ionisation_energy_eV": 5.683, "electron_affinity_eV": 3.578}, "values": {"electron_barrier_eV": 0.827, "hole_barrier_eV": 1.278, "work_function_of_slab_underside_eV": 4.467, "vacuum_level_change_on_adding_sheet_eV": -0.026, "rigid_work_of_separation_J_per_m2": 0.444, "spacing_between_outer_planes_A": 2.624}, "cells": [{"contact_thickness": "5 planes", "contact_strains": [0.0179, -0.0145], "area_A2": 175.55, "weight": 0.5, "values": {"electron_barrier_eV": 0.848, "hole_barrier_eV": 1.257, "work_function_of_slab_underside_eV": 4.502, "vacuum_level_change_on_adding_sheet_eV": -0.039, "rigid_work_of_separation_J_per_m2": 0.432, "spacing_between_outer_planes_A": 2.614}, "largest_force_eV_per_A": 0.017, "structure_from_learned_potential": {"cell_A": [[-3.559, 12.33, 0.0], [-14.238, 0.0, 0.0], [0.0, 0.0, 26.208]], "symbols": ["As", "As", "As", "As", "As", "As", "As", "As", "As", "As", "As", "As", "As", "As", "As", "As", "As", "As", "As", "As", "As", "As", "As", "As", "As", "As", "As", "As", "As", "As", "As", "As", "Al", "Al", "Al", "Al", "Al", "Al", "Al", "Al", "Al", "Al", "Al", "Al", "Al", "Al", "Al", "Al", "Al", "Al", "Al", "Al", "Al", "Al", "Al", "Al", "Al", "Al", "Al", "Al", "Al", "Al", "Al", "Al", "Al", "Al", "Al", "Al", "Al", "Al", "Al", "Al", "Al", "Al", "Al", "Al", "Al", "Al", "Al", "Al", "Al", "Al", "Al", "Al", "Al", "Al", "Al", "Al", "Al", "Al", "Al", "Al", "Al", "Al", "Al", "Al", "Al", "Al", "Al", "Al", "Al", "Al", "Al", "Al", "Al", "Al", "Al", "Al", "Al", "Al", "Al", "Al", "Al", "Al", "Al", "Al", "Al", "Al", "Al", "Al", "Al", "Al", "Al", "Al", "Al", "Al", "Al", "Al", "Al", "Al", "Al", "Al", "Al", "Al", "Al", "Al", "Al", "Al", "Al", "Al", "Al", "Al"], "positions_A": [[-25.915, 6.729, 17.313], [-24.229, 7.736, 19.036], [-27.676, 9.817, 17.533], [-25.977, 10.803, 19.093], [-29.448, 12.899, 17.614], [-27.686, 13.918, 19.011], [-31.253, 15.972, 17.656], [-29.402, 17.032, 18.895], [-22.345, 6.787, 17.74], [-20.636, 7.802, 19.207], [-24.119, 9.858, 17.772], [-22.407, 10.92, 19.204], [-25.892, 12.888, 17.668], [-24.185, 13.991, 19.129], [-27.661, 15.965, 17.466], [-25.977, 17.033, 19.069], [-18.828, 6.776, 17.856], [-16.97, 7.837, 19.071], [-20.623, 9.88, 17.838], [-18.761, 10.912, 19.086], [-22.366, 12.974, 17.779], [-20.579, 13.965, 19.193], [-24.125, 16.046, 17.72], [-22.394, 17.031, 19.208], [-15.261, 6.733, 17.642], [-13.386, 7.754, 18.931], [-17.031, 9.844, 17.593], [-15.203, 10.847, 19.016], [-18.821, 12.944, 17.672], [-16.977, 13.91, 19.052], [-20.582, 16.014, 17.822], [-18.734, 17.037, 19.098], [0.038, -0.012, 15.078], [-1.792, 6.159, 15.08], [-2.268, 3.34, 15.127], [-2.738, 0.526, 15.063], [-4.059, 9.5, 15.06], [-4.541, 6.7, 15.166], [-5.01, 3.887, 15.062], [-5.496, 1.09, 15.083], [-6.8, 10.068, 15.145], [-7.302, 7.264, 15.102], [-7.765, 4.466, 15.027], [-8.23, 1.723, 15.107], [-9.57, 10.645, 15.135], [-10.038, 7.855, 15.014], [-10.48, 5.09, 15.084], [-11.011, 2.276, 15.074], [-12.319, 11.243, 15.065], [-12.752, 8.425, 15.066], [-13.253, 5.631, 15.078], [-13.764, 2.805, 15.09], [-15.041, 11.77, 15.068], [-15.49, 8.982, 15.087], [-12.62, 1.121, 13.086], [-14.4, 7.286, 13.086], [-14.885, 4.484, 13.086], [-1.132, 1.681, 13.086], [-16.664, 10.649, 13.086], [-2.912, 7.846, 13.086], [-3.398, 5.044, 13.086], [-3.883, 2.242, 13.086], [-5.177, 11.209, 13.086], [-5.663, 8.407, 13.086], [-6.148, 5.605, 13.086], [-6.634, 2.802, 13.086], [-7.928, 11.77, 13.086], [-8.413, 8.967, 13.086], [-8.898, 6.165, 13.086], [-9.384, 3.363, 13.086], [-7.119, 0.0, 13.086], [-11.164, 9.528, 13.086], [-11.649, 6.726, 13.086], [-12.134, 3.923, 13.086], [-9.869, 0.56, 13.086], [-13.914, 10.088, 13.086], [-11.002, 2.242, 11.062], [-12.782, 8.407, 11.062], [-13.267, 5.605, 11.062], [-13.752, 2.802, 11.062], [-15.047, 11.77, 11.062], [-15.532, 8.967, 11.062], [-1.78, 6.165, 11.062], [-2.265, 3.363, 11.062], [0.0, 0.0, 11.062], [-4.045, 9.528, 11.062], [-4.53, 6.726, 11.062], [-5.016, 3.923, 11.062], [-2.75, 0.56, 11.062], [-6.795, 10.088, 11.062], [-7.281, 7.286, 11.062], [-7.766, 4.484, 11.062], [-5.501, 1.121, 11.062], [-9.546, 10.649, 11.062], [-10.031, 7.846, 11.062], [-10.516, 5.044, 11.062], [-8.251, 1.681, 11.062], [-12.296, 11.209, 11.062], [-9.384, 3.363, 9.029], [-11.164, 9.528, 9.029], [-11.649, 6.726, 9.029], [-12.134, 3.923, 9.029], [-9.869, 0.56, 9.029], [-13.914, 10.088, 9.029], [-14.4, 7.286, 9.029], [-14.885, 4.484, 9.029], [-12.62, 1.121, 9.029], [-16.664, 10.649, 9.029], [-2.912, 7.846, 9.029], [-3.398, 5.044, 9.029], [-1.132, 1.681, 9.029], [-5.177, 11.209, 9.029], [-5.663, 8.407, 9.029], [-6.148, 5.605, 9.029], [-3.883, 2.242, 9.029], [-7.928, 11.77, 9.029], [-8.413, 8.967, 9.029], [-8.898, 6.165, 9.029], [-6.634, 2.802, 9.029], [-7.119, 0.0, 9.029], [-7.766, 4.484, 7.0], [-9.546, 10.649, 7.0], [-10.031, 7.846, 7.0], [-10.516, 5.044, 7.0], [-8.251, 1.681, 7.0], [-12.296, 11.209, 7.0], [-12.782, 8.407, 7.0], [-13.267, 5.605, 7.0], [-11.002, 2.242, 7.0], [-15.047, 11.77, 7.0], [-15.532, 8.967, 7.0], [-1.78, 6.165, 7.0], [-13.752, 2.802, 7.0], [0.0, 0.0, 7.0], [-4.045, 9.528, 7.0], [-4.53, 6.726, 7.0], [-2.265, 3.363, 7.0], [-2.75, 0.56, 7.0], [-6.795, 10.088, 7.0], [-7.281, 7.286, 7.0], [-5.016, 3.923, 7.0], [-5.501, 1.121, 7.0]]}, "structure_after_dft": {"cell_A": [[-3.559, 12.33, 0.0], [-14.238, 0.0, 0.0], [0.0, 0.0, 26.208]], "symbols": ["As", "As", "As", "As", "As", "As", "As", "As", "As", "As", "As", "As", "As", "As", "As", "As", "As", "As", "As", "As", "As", "As", "As", "As", "As", "As", "As", "As", "As", "As", "As", "As", "Al", "Al", "Al", "Al", "Al", "Al", "Al", "Al", "Al", "Al", "Al", "Al", "Al", "Al", "Al", "Al", "Al", "Al", "Al", "Al", "Al", "Al", "Al", "Al", "Al", "Al", "Al", "Al", "Al", "Al", "Al", "Al", "Al", "Al", "Al", "Al", "Al", "Al", "Al", "Al", "Al", "Al", "Al", "Al", "Al", "Al", "Al", "Al", "Al", "Al", "Al", "Al", "Al", "Al", "Al", "Al", "Al", "Al", "Al", "Al", "Al", "Al", "Al", "Al", "Al", "Al", "Al", "Al", "Al", "Al", "Al", "Al", "Al", "Al", "Al", "Al", "Al", "Al", "Al", "Al", "Al", "Al", "Al", "Al", "Al", "Al", "Al", "Al", "Al", "Al", "Al", "Al", "Al", "Al", "Al", "Al", "Al", "Al", "Al", "Al", "Al", "Al", "Al", "Al", "Al", "Al", "Al", "Al", "Al", "Al"], "positions_A": [[-25.897, 6.743, 17.473], [-24.201, 7.748, 19.068], [-27.689, 9.84, 17.572], [-25.974, 10.836, 19.102], [-29.462, 12.899, 17.678], [-27.711, 13.948, 19.089], [-31.261, 15.959, 17.699], [-29.436, 17.051, 18.975], [-22.339, 6.764, 17.767], [-20.623, 7.776, 19.21], [-24.135, 9.868, 17.783], [-22.402, 10.874, 19.214], [-25.909, 12.941, 17.759], [-24.161, 13.964, 19.193], [-27.664, 15.989, 17.611], [-25.942, 17.025, 19.121], [-18.828, 6.738, 17.86], [-16.986, 7.804, 19.087], [-20.623, 9.843, 17.85], [-18.773, 10.874, 19.112], [-22.375, 12.929, 17.822], [-20.572, 13.931, 19.196], [-24.116, 16.0, 17.773], [-22.38, 17.01, 19.217], [-15.266, 6.716, 17.676], [-13.408, 7.772, 18.96], [-17.041, 9.815, 17.64], [-15.22, 10.829, 19.039], [-18.819, 12.901, 17.712], [-17.002, 13.904, 19.083], [-20.588, 15.974, 17.833], [-18.76, 17.018, 19.102], [0.021, 0.011, 15.103], [-1.77, 6.179, 15.116], [-2.274, 3.358, 15.15], [-2.75, 0.552, 15.071], [-4.039, 9.53, 15.086], [-4.537, 6.717, 15.171], [-5.041, 3.901, 15.091], [-5.496, 1.104, 15.112], [-6.789, 10.081, 15.164], [-7.317, 7.257, 15.129], [-7.785, 4.458, 15.053], [-8.238, 1.682, 15.146], [-9.566, 10.635, 15.154], [-10.054, 7.831, 15.043], [-10.501, 5.06, 15.108], [-10.992, 2.264, 15.084], [-12.313, 11.206, 15.072], [-12.776, 8.406, 15.085], [-13.241, 5.636, 15.068], [-13.75, 2.817, 15.125], [-15.048, 11.774, 15.103], [-15.499, 8.999, 15.083], [-12.62, 1.121, 13.081], [-14.4, 7.286, 13.081], [-14.885, 4.484, 13.081], [-1.132, 1.681, 13.081], [-16.664, 10.649, 13.081], [-2.912, 7.846, 13.081], [-3.398, 5.044, 13.081], [-3.883, 2.242, 13.081], [-5.177, 11.209, 13.081], [-5.663, 8.407, 13.081], [-6.148, 5.605, 13.081], [-6.634, 2.802, 13.081], [-7.928, 11.77, 13.081], [-8.413, 8.967, 13.081], [-8.898, 6.165, 13.081], [-9.384, 3.363, 13.081], [-7.119, 0.0, 13.081], [-11.164, 9.528, 13.081], [-11.649, 6.726, 13.081], [-12.134, 3.923, 13.081], [-9.869, 0.56, 13.081], [-13.914, 10.088, 13.081], [-11.002, 2.242, 11.038], [-12.782, 8.407, 11.038], [-13.267, 5.605, 11.038], [-13.752, 2.802, 11.038], [-15.047, 11.77, 11.038], [-15.532, 8.967, 11.038], [-1.78, 6.165, 11.038], [-2.265, 3.363, 11.038], [0.0, 0.0, 11.038], [-4.045, 9.528, 11.038], [-4.53, 6.726, 11.038], [-5.016, 3.923, 11.038], [-2.75, 0.56, 11.038], [-6.795, 10.088, 11.038], [-7.281, 7.286, 11.038], [-7.766, 4.484, 11.038], [-5.501, 1.121, 11.038], [-9.546, 10.649, 11.038], [-10.031, 7.846, 11.038], [-10.516, 5.044, 11.038], [-8.251, 1.681, 11.038], [-12.296, 11.209, 11.038], [-9.384, 3.363, 9.002], [-11.164, 9.528, 9.002], [-11.649, 6.726, 9.002], [-12.134, 3.923, 9.002], [-9.869, 0.56, 9.002], [-13.914, 10.088, 9.002], [-14.4, 7.286, 9.002], [-14.885, 4.484, 9.002], [-12.62, 1.121, 9.002], [-16.664, 10.649, 9.002], [-2.912, 7.846, 9.002], [-3.398, 5.044, 9.002], [-1.132, 1.681, 9.002], [-5.177, 11.209, 9.002], [-5.663, 8.407, 9.002], [-6.148, 5.605, 9.002], [-3.883, 2.242, 9.002], [-7.928, 11.77, 9.002], [-8.413, 8.967, 9.002], [-8.898, 6.165, 9.002], [-6.634, 2.802, 9.002], [-7.119, 0.0, 9.002], [-7.766, 4.484, 6.972], [-9.546, 10.649, 6.972], [-10.031, 7.846, 6.972], [-10.516, 5.044, 6.972], [-8.251, 1.681, 6.972], [-12.296, 11.209, 6.972], [-12.782, 8.407, 6.972], [-13.267, 5.605, 6.972], [-11.002, 2.242, 6.972], [-15.047, 11.77, 6.972], [-15.532, 8.967, 6.972], [-1.78, 6.165, 6.972], [-13.752, 2.802, 6.972], [0.0, 0.0, 6.972], [-4.045, 9.528, 6.972], [-4.53, 6.726, 6.972], [-2.265, 3.363, 6.972], [-2.75, 0.56, 6.972], [-6.795, 10.088, 6.972], [-7.281, 7.286, 6.972], [-5.016, 3.923, 6.972], [-5.501, 1.121, 6.972]]}}, {"contact_thickness": "6 planes", "contact_strains": [0.0179, -0.0145], "area_A2": 175.55, "weight": 0.5, "values": {"electron_barrier_eV": 0.807, "hole_barrier_eV": 1.298, "work_function_of_slab_underside_eV": 4.433, "vacuum_level_change_on_adding_sheet_eV": -0.013, "rigid_work_of_separation_J_per_m2": 0.457, "spacing_between_outer_planes_A": 2.634}, "largest_force_eV_per_A": 0.013, "structure_from_learned_potential": {"cell_A": [[-3.559, 12.33, 0.0], [-14.238, 0.0, 0.0], [0.0, 0.0, 28.231]], "symbols": ["As", "As", "As", "As", "As", "As", "As", "As", "As", "As", "As", "As", "As", "As", "As", "As", "As", "As", "As", "As", "As", "As", "As", "As", "As", "As", "As", "As", "As", "As", "As", "As", "Al", "Al", "Al", "Al", "Al", "Al", "Al", "Al", "Al", "Al", "Al", "Al", "Al", "Al", "Al", "Al", "Al", "Al", "Al", "Al", "Al", "Al", "Al", "Al", "Al", "Al", "Al", "Al", "Al", "Al", "Al", "Al", "Al", "Al", "Al", "Al", "Al", "Al", "Al", "Al", "Al", "Al", "Al", "Al", "Al", "Al", "Al", "Al", "Al", "Al", "Al", "Al", "Al", "Al", "Al", "Al", "Al", "Al", "Al", "Al", "Al", "Al", "Al", "Al", "Al", "Al", "Al", "Al", "Al", "Al", "Al", "Al", "Al", "Al", "Al", "Al", "Al", "Al", "Al", "Al", "Al", "Al", "Al", "Al", "Al", "Al", "Al", "Al", "Al", "Al", "Al", "Al", "Al", "Al", "Al", "Al", "Al", "Al", "Al", "Al", "Al", "Al", "Al", "Al", "Al", "Al", "Al", "Al", "Al", "Al", "Al", "Al", "Al", "Al", "Al", "Al", "Al", "Al", "Al", "Al", "Al", "Al", "Al", "Al", "Al", "Al", "Al", "Al", "Al", "Al", "Al", "Al"], "positions_A": [[-25.905, 6.739, 19.344], [-24.22, 7.742, 21.045], [-27.666, 9.825, 19.554], [-25.968, 10.813, 21.11], [-29.44, 12.905, 19.631], [-27.684, 13.93, 21.033], [-31.246, 15.979, 19.666], [-29.4, 17.041, 20.914], [-22.331, 6.791, 19.755], [-20.621, 7.806, 21.222], [-24.108, 9.87, 19.79], [-22.394, 10.921, 21.231], [-25.883, 12.902, 19.697], [-24.178, 13.995, 21.166], [-27.654, 15.974, 19.493], [-25.969, 17.038, 21.087], [-18.817, 6.777, 19.87], [-16.96, 7.838, 21.088], [-20.614, 9.885, 19.855], [-18.752, 10.911, 21.113], [-22.36, 12.979, 19.815], [-20.564, 13.968, 21.219], [-24.114, 16.045, 19.751], [-22.377, 17.036, 21.227], [-15.253, 6.739, 19.652], [-13.383, 7.761, 20.948], [-17.024, 9.848, 19.618], [-15.196, 10.852, 21.032], [-18.812, 12.944, 19.7], [-16.968, 13.92, 21.068], [-20.571, 16.013, 19.839], [-18.725, 17.045, 21.109], [0.036, -0.012, 17.077], [-1.796, 6.156, 17.08], [-2.268, 3.339, 17.131], [-2.74, 0.526, 17.059], [-4.06, 9.5, 17.06], [-4.539, 6.7, 17.173], [-5.01, 3.887, 17.057], [-5.495, 1.09, 17.085], [-6.798, 10.071, 17.149], [-7.298, 7.265, 17.101], [-7.766, 4.466, 17.02], [-8.228, 1.721, 17.109], [-9.565, 10.646, 17.137], [-10.036, 7.854, 17.006], [-10.481, 5.089, 17.081], [-11.011, 2.278, 17.071], [-12.318, 11.243, 17.06], [-12.754, 8.425, 17.062], [-13.256, 5.633, 17.073], [-13.765, 2.803, 17.09], [-15.043, 11.769, 17.067], [-15.492, 8.982, 17.081], [-12.62, 1.121, 15.084], [-14.4, 7.286, 15.084], [-14.885, 4.484, 15.084], [-1.132, 1.681, 15.084], [-16.664, 10.649, 15.084], [-2.912, 7.846, 15.084], [-3.398, 5.044, 15.084], [-3.883, 2.242, 15.084], [-5.177, 11.209, 15.084], [-5.663, 8.407, 15.084], [-6.148, 5.605, 15.084], [-6.634, 2.802, 15.084], [-7.928, 11.77, 15.084], [-8.413, 8.967, 15.084], [-8.898, 6.165, 15.084], [-9.384, 3.363, 15.084], [-7.119, 0.0, 15.084], [-11.164, 9.528, 15.084], [-11.649, 6.726, 15.084], [-12.134, 3.923, 15.084], [-9.869, 0.56, 15.084], [-13.914, 10.088, 15.084], [-11.002, 2.242, 13.078], [-12.782, 8.407, 13.078], [-13.267, 5.605, 13.078], [-13.752, 2.802, 13.078], [-15.047, 11.77, 13.078], [-15.532, 8.967, 13.078], [-1.78, 6.165, 13.078], [-2.265, 3.363, 13.078], [0.0, 0.0, 13.078], [-4.045, 9.528, 13.078], [-4.53, 6.726, 13.078], [-5.016, 3.923, 13.078], [-2.75, 0.56, 13.078], [-6.795, 10.088, 13.078], [-7.281, 7.286, 13.078], [-7.766, 4.484, 13.078], [-5.501, 1.121, 13.078], [-9.546, 10.649, 13.078], [-10.031, 7.846, 13.078], [-10.516, 5.044, 13.078], [-8.251, 1.681, 13.078], [-12.296, 11.209, 13.078], [-9.384, 3.363, 11.05], [-11.164, 9.528, 11.05], [-11.649, 6.726, 11.05], [-12.134, 3.923, 11.05], [-9.869, 0.56, 11.05], [-13.914, 10.088, 11.05], [-14.4, 7.286, 11.05], [-14.885, 4.484, 11.05], [-12.62, 1.121, 11.05], [-16.664, 10.649, 11.05], [-2.912, 7.846, 11.05], [-3.398, 5.044, 11.05], [-1.132, 1.681, 11.05], [-5.177, 11.209, 11.05], [-5.663, 8.407, 11.05], [-6.148, 5.605, 11.05], [-3.883, 2.242, 11.05], [-7.928, 11.77, 11.05], [-8.413, 8.967, 11.05], [-8.898, 6.165, 11.05], [-6.634, 2.802, 11.05], [-7.119, 0.0, 11.05], [-7.766, 4.484, 9.03], [-9.546, 10.649, 9.03], [-10.031, 7.846, 9.03], [-10.516, 5.044, 9.03], [-8.251, 1.681, 9.03], [-12.296, 11.209, 9.03], [-12.782, 8.407, 9.03], [-13.267, 5.605, 9.03], [-11.002, 2.242, 9.03], [-15.047, 11.77, 9.03], [-15.532, 8.967, 9.03], [-1.78, 6.165, 9.03], [-13.752, 2.802, 9.03], [0.0, 0.0, 9.03], [-4.045, 9.528, 9.03], [-4.53, 6.726, 9.03], [-2.265, 3.363, 9.03], [-2.75, 0.56, 9.03], [-6.795, 10.088, 9.03], [-7.281, 7.286, 9.03], [-5.016, 3.923, 9.03], [-5.501, 1.121, 9.03], [-6.148, 5.605, 7.0], [-7.928, 11.77, 7.0], [-8.413, 8.967, 7.0], [-8.898, 6.165, 7.0], [-6.634, 2.802, 7.0], [-7.119, 0.0, 7.0], [-11.164, 9.528, 7.0], [-11.649, 6.726, 7.0], [-9.384, 3.363, 7.0], [-9.869, 0.56, 7.0], [-13.914, 10.088, 7.0], [-14.4, 7.286, 7.0], [-12.134, 3.923, 7.0], [-12.62, 1.121, 7.0], [-16.664, 10.649, 7.0], [-2.912, 7.846, 7.0], [-14.885, 4.484, 7.0], [-1.132, 1.681, 7.0], [-5.177, 11.209, 7.0], [-5.663, 8.407, 7.0], [-3.398, 5.044, 7.0], [-3.883, 2.242, 7.0]]}, "structure_after_dft": {"cell_A": [[-3.559, 12.33, 0.0], [-14.238, 0.0, 0.0], [0.0, 0.0, 28.231]], "symbols": ["As", "As", "As", "As", "As", "As", "As", "As", "As", "As", "As", "As", "As", "As", "As", "As", "As", "As", "As", "As", "As", "As", "As", "As", "As", "As", "As", "As", "As", "As", "As", "As", "Al", "Al", "Al", "Al", "Al", "Al", "Al", "Al", "Al", "Al", "Al", "Al", "Al", "Al", "Al", "Al", "Al", "Al", "Al", "Al", "Al", "Al", "Al", "Al", "Al", "Al", "Al", "Al", "Al", "Al", "Al", "Al", "Al", "Al", "Al", "Al", "Al", "Al", "Al", "Al", "Al", "Al", "Al", "Al", "Al", "Al", "Al", "Al", "Al", "Al", "Al", "Al", "Al", "Al", "Al", "Al", "Al", "Al", "Al", "Al", "Al", "Al", "Al", "Al", "Al", "Al", "Al", "Al", "Al", "Al", "Al", "Al", "Al", "Al", "Al", "Al", "Al", "Al", "Al", "Al", "Al", "Al", "Al", "Al", "Al", "Al", "Al", "Al", "Al", "Al", "Al", "Al", "Al", "Al", "Al", "Al", "Al", "Al", "Al", "Al", "Al", "Al", "Al", "Al", "Al", "Al", "Al", "Al", "Al", "Al", "Al", "Al", "Al", "Al", "Al", "Al", "Al", "Al", "Al", "Al", "Al", "Al", "Al", "Al", "Al", "Al", "Al", "Al", "Al", "Al", "Al", "Al"], "positions_A": [[-25.898, 6.748, 19.539], [-24.184, 7.754, 21.08], [-27.688, 9.848, 19.623], [-25.958, 10.839, 21.117], [-29.456, 12.915, 19.722], [-27.694, 13.95, 21.126], [-31.245, 15.983, 19.736], [-29.423, 17.057, 21.037], [-22.336, 6.761, 19.763], [-20.617, 7.782, 21.202], [-24.131, 9.869, 19.781], [-22.394, 10.877, 21.212], [-25.902, 12.949, 19.78], [-24.145, 13.967, 21.207], [-27.664, 15.997, 19.664], [-25.923, 17.031, 21.139], [-18.811, 6.756, 19.864], [-16.978, 7.817, 21.118], [-20.604, 9.86, 19.856], [-18.764, 10.886, 21.151], [-22.365, 12.939, 19.829], [-20.563, 13.946, 21.212], [-24.113, 16.001, 19.78], [-22.372, 17.022, 21.213], [-15.247, 6.745, 19.71], [-13.394, 7.787, 21.02], [-17.026, 9.842, 19.689], [-15.21, 10.85, 21.093], [-18.799, 12.919, 19.754], [-16.992, 13.929, 21.128], [-20.573, 15.989, 19.844], [-18.755, 17.038, 21.129], [0.019, 0.005, 17.114], [-1.78, 6.169, 17.126], [-2.27, 3.36, 17.165], [-2.744, 0.551, 17.073], [-4.038, 9.522, 17.095], [-4.537, 6.724, 17.181], [-5.03, 3.913, 17.096], [-5.493, 1.109, 17.12], [-6.791, 10.087, 17.172], [-7.303, 7.28, 17.129], [-7.778, 4.468, 17.057], [-8.236, 1.686, 17.149], [-9.556, 10.652, 17.151], [-10.053, 7.838, 17.05], [-10.498, 5.056, 17.114], [-11.001, 2.26, 17.09], [-12.319, 11.21, 17.075], [-12.773, 8.404, 17.097], [-13.248, 5.622, 17.076], [-13.762, 2.81, 17.137], [-15.053, 11.769, 17.116], [-15.503, 8.981, 17.082], [-12.62, 1.121, 15.078], [-14.4, 7.286, 15.078], [-14.885, 4.484, 15.078], [-1.132, 1.681, 15.078], [-16.664, 10.649, 15.078], [-2.912, 7.846, 15.078], [-3.398, 5.044, 15.078], [-3.883, 2.242, 15.078], [-5.177, 11.209, 15.078], [-5.663, 8.407, 15.078], [-6.148, 5.605, 15.078], [-6.634, 2.802, 15.078], [-7.928, 11.77, 15.078], [-8.413, 8.967, 15.078], [-8.898, 6.165, 15.078], [-9.384, 3.363, 15.078], [-7.119, 0.0, 15.078], [-11.164, 9.528, 15.078], [-11.649, 6.726, 15.078], [-12.134, 3.923, 15.078], [-9.869, 0.56, 15.078], [-13.914, 10.088, 15.078], [-11.002, 2.242, 13.055], [-12.782, 8.407, 13.055], [-13.267, 5.605, 13.055], [-13.752, 2.802, 13.055], [-15.047, 11.77, 13.055], [-15.532, 8.967, 13.055], [-1.78, 6.165, 13.055], [-2.265, 3.363, 13.055], [0.0, 0.0, 13.055], [-4.045, 9.528, 13.055], [-4.53, 6.726, 13.055], [-5.016, 3.923, 13.055], [-2.75, 0.56, 13.055], [-6.795, 10.088, 13.055], [-7.281, 7.286, 13.055], [-7.766, 4.484, 13.055], [-5.501, 1.121, 13.055], [-9.546, 10.649, 13.055], [-10.031, 7.846, 13.055], [-10.516, 5.044, 13.055], [-8.251, 1.681, 13.055], [-12.296, 11.209, 13.055], [-9.384, 3.363, 11.024], [-11.164, 9.528, 11.024], [-11.649, 6.726, 11.024], [-12.134, 3.923, 11.024], [-9.869, 0.56, 11.024], [-13.914, 10.088, 11.024], [-14.4, 7.286, 11.024], [-14.885, 4.484, 11.024], [-12.62, 1.121, 11.024], [-16.664, 10.649, 11.024], [-2.912, 7.846, 11.024], [-3.398, 5.044, 11.024], [-1.132, 1.681, 11.024], [-5.177, 11.209, 11.024], [-5.663, 8.407, 11.024], [-6.148, 5.605, 11.024], [-3.883, 2.242, 11.024], [-7.928, 11.77, 11.024], [-8.413, 8.967, 11.024], [-8.898, 6.165, 11.024], [-6.634, 2.802, 11.024], [-7.119, 0.0, 11.024], [-7.766, 4.484, 9.011], [-9.546, 10.649, 9.011], [-10.031, 7.846, 9.011], [-10.516, 5.044, 9.011], [-8.251, 1.681, 9.011], [-12.296, 11.209, 9.011], [-12.782, 8.407, 9.011], [-13.267, 5.605, 9.011], [-11.002, 2.242, 9.011], [-15.047, 11.77, 9.011], [-15.532, 8.967, 9.011], [-1.78, 6.165, 9.011], [-13.752, 2.802, 9.011], [0.0, 0.0, 9.011], [-4.045, 9.528, 9.011], [-4.53, 6.726, 9.011], [-2.265, 3.363, 9.011], [-2.75, 0.56, 9.011], [-6.795, 10.088, 9.011], [-7.281, 7.286, 9.011], [-5.016, 3.923, 9.011], [-5.501, 1.121, 9.011], [-6.148, 5.605, 6.973], [-7.928, 11.77, 6.973], [-8.413, 8.967, 6.973], [-8.898, 6.165, 6.973], [-6.634, 2.802, 6.973], [-7.119, 0.0, 6.973], [-11.164, 9.528, 6.973], [-11.649, 6.726, 6.973], [-9.384, 3.363, 6.973], [-9.869, 0.56, 6.973], [-13.914, 10.088, 6.973], [-14.4, 7.286, 6.973], [-12.134, 3.923, 6.973], [-12.62, 1.121, 6.973], [-16.664, 10.649, 6.973], [-2.912, 7.846, 6.973], [-14.885, 4.484, 6.973], [-1.132, 1.681, 6.973], [-5.177, 11.209, 6.973], [-5.663, 8.407, 6.973], [-3.398, 5.044, 6.973], [-3.883, 2.242, 6.973]]}}], "run_times": ["starting structure from the learned potential PET-MAD, 2 runs (142 to 164 atoms): 52 to 91 s each on 16 vCPUs (AMD EPYC, Intel Xeon).", "r²SCAN+rVV10 relaxation in our DFT code, 2 runs (142 to 164 atoms): 401 to 693 s each on 60 vCPUs (AMD EPYC, Intel Xeon).", "r²SCAN+rVV10 single point in our DFT code, 2 runs (142 to 164 atoms): 191 to 226 s each on 60 vCPUs (Intel Xeon).", "r²SCAN+rVV10 single points on the whole and its two parts in our DFT code, 2 runs (142 to 164 atoms): 112 to 232 s each on 60 vCPUs (AMD EPYC)."]}